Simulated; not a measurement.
{"series": "Core levels after adsorption of the compounds M(NMe2)4 on Si(100)-(2×1), with one F on each dimer atom", "what_changes": "the central atom M", "about": "These values are gathered from the members' own records, and the series may have further members that aren't given here. A pair of members is compared in the methods that have both. The methods disagree on it if two put it in opposite orders, each by more than any stated margin, and it's otherwise too close to tell if one is within that margin. Signs are counted likewise. A percentage is null where the mean size is within the margin. Agreement between methods doesn't show that they're right.", "quantities": [{"quantity": "shift of the named atom's line from the free molecule's, in eV", "methods_and_checks": ["Plane-wave PAW DFT in VASP 6.6.1, as the difference of total energies with and without a core hole, corrected on a surface for the hole's periodic images. Each functional takes the same structure, which r²SCAN+rVV10 in our DFT code relaxed, mostly from a learned potential's proposal. Each element's binding energies are tied to one measured line, so the functionals' agreement on their size shows little, and it's their changes between members that test them. The runs have a frozen core, and on our test molecules r²SCAN's 2p shifts of Al, Si, P and S were on average 6 to 7% larger than all-electron PySCF's, by up to 0.6 eV, and some metals' were off by as large a share or more. A small shift whose initial- and final-state parts nearly cancel can be off by a larger one. A member with unlike atoms of an element gives the sort that its note names. Unless the quantity names an element, that atom can be of another element from one member to the next, as the one that binds comes first. Outside metals each face has its own zero, its vacuum level, so a change of binding energy between faces includes that of their potentials, and spectra wouldn't show it as it stands. Members can differ in their site and coverage, and their own records have the known errors."], "members": [{"member": "Ti(NMe2)4", "note": "2p3/2 of Ti in Ti(NMe2)4, bonded to 4 N, and to F of the surface; counted from free Ti(NMe2)4's Ti bonded to 4 N; its own record has a doubt; its sort is unchecked against measurements", "r²SCAN": 1.35, "HSE06": 1.33, "PBEsol": 1.29}, {"member": "Zr(NMe2)4", "note": "3d5/2 of Zr in Zr(NMe2)4, bonded to 4 N, and to F of the surface; counted from free Zr(NMe2)4's Zr bonded to 4 N; its own record has a doubt; its sort is unchecked against measurements", "r²SCAN": 1.23, "HSE06": 1.22, "PBEsol": 1.18}, {"member": "Sn(NMe2)4", "note": "3d5/2 of Sn in Sn(NMe2)4, bonded to 4 N; counted from free Sn(NMe2)4's Sn bonded to 4 N; its own record has a doubt; its sort is unchecked against measurements. Its energy was slow to settle, probably as electrons drifted into a level that the hole pulls down, so every functional's value may include some or all of that transfer.", "r²SCAN": 1.36, "HSE06": 1.41, "PBEsol": 1.26}], "agreement": {"margin": 0.1, "all methods": {"on_each_member's_sign": {"agree": 3, "disagree": 0}, "on_each_pair's_order": {"agree": 1, "disagree": 0, "too_close_to_tell": 2}}, "HSE06 against r²SCAN": {"on_each_member's_sign": {"agree": 3, "disagree": 0}, "on_each_pair's_order": {"agree": 2, "disagree": 0, "too_close_to_tell": 1}, "mean_difference": 0.00667, "mean_absolute_difference_as_percent_of_the_mean_size": 2.0, "mean_absolute_difference_in_changes_between_members_as_percent_of_their_mean_size": null}, "PBEsol against r²SCAN": {"on_each_member's_sign": {"agree": 3, "disagree": 0}, "on_each_pair's_order": {"agree": 1, "disagree": 0, "too_close_to_tell": 2}, "mean_difference": -0.07, "mean_absolute_difference_as_percent_of_the_mean_size": 5.3, "mean_absolute_difference_in_changes_between_members_as_percent_of_their_mean_size": null}}}, {"quantity": "N 1s binding energy from the clean face's vacuum level, in eV", "methods_and_checks": ["Plane-wave PAW DFT in VASP 6.6.1, as the difference of total energies with and without a core hole, corrected on a surface for the hole's periodic images. Each functional takes the same structure, which r²SCAN+rVV10 in our DFT code relaxed, mostly from a learned potential's proposal. Each element's binding energies are tied to one measured line, so the functionals' agreement on their size shows little, and it's their changes between members that test them. The runs have a frozen core, and on our test molecules r²SCAN's 2p shifts of Al, Si, P and S were on average 6 to 7% larger than all-electron PySCF's, by up to 0.6 eV, and some metals' were off by as large a share or more. A small shift whose initial- and final-state parts nearly cancel can be off by a larger one. A member with unlike atoms of an element gives the sort that its note names. Unless the quantity names an element, that atom can be of another element from one member to the next, as the one that binds comes first. Outside metals each face has its own zero, its vacuum level, so a change of binding energy between faces includes that of their potentials, and spectra wouldn't show it as it stands. Members can differ in their site and coverage, and their own records have the known errors."], "members": [{"member": "Ti(NMe2)4", "note": "1s of N in Ti(NMe2)4, bonded to 2 C and Ti, and to Si of the surface; its own record has a doubt; its sort is unchecked against measurements", "r²SCAN": 404.92, "HSE06": 405.07, "PBEsol": 404.98}, {"member": "Zr(NMe2)4", "note": "1s of N in Zr(NMe2)4, bonded to 2 C and Zr, and to Si of the surface; its own record has a doubt; its sort is unchecked against measurements", "r²SCAN": 404.99, "HSE06": 405.11, "PBEsol": 405.06}, {"member": "Sn(NMe2)4", "note": "1s of N in Sn(NMe2)4, bonded to 2 C and Sn, and to Si of the surface; its sort is unchecked against measurements", "r²SCAN": 405.38, "HSE06": 405.55, "PBEsol": 405.4}], "agreement": {"margin": 0.1, "all methods": {"on_each_member's_sign": {"agree": 3, "disagree": 0}, "on_each_pair's_order": {"agree": 2, "disagree": 0, "too_close_to_tell": 1}}, "HSE06 against r²SCAN": {"on_each_member's_sign": {"agree": 3, "disagree": 0}, "on_each_pair's_order": {"agree": 2, "disagree": 0, "too_close_to_tell": 1}, "mean_difference": 0.147, "mean_absolute_difference_as_percent_of_the_mean_size": 0.0, "mean_absolute_difference_in_changes_between_members_as_percent_of_their_mean_size": 10.9}, "PBEsol against r²SCAN": {"on_each_member's_sign": {"agree": 3, "disagree": 0}, "on_each_pair's_order": {"agree": 2, "disagree": 0, "too_close_to_tell": 1}, "mean_difference": 0.05, "mean_absolute_difference_as_percent_of_the_mean_size": 0.0, "mean_absolute_difference_in_changes_between_members_as_percent_of_their_mean_size": 10.9}}}, {"quantity": "C 1s binding energy from the clean face's vacuum level, in eV", "methods_and_checks": ["Plane-wave PAW DFT in VASP 6.6.1, as the difference of total energies with and without a core hole, corrected on a surface for the hole's periodic images. Each functional takes the same structure, which r²SCAN+rVV10 in our DFT code relaxed, mostly from a learned potential's proposal. Each element's binding energies are tied to one measured line, so the functionals' agreement on their size shows little, and it's their changes between members that test them. The runs have a frozen core, and on our test molecules r²SCAN's 2p shifts of Al, Si, P and S were on average 6 to 7% larger than all-electron PySCF's, by up to 0.6 eV, and some metals' were off by as large a share or more. A small shift whose initial- and final-state parts nearly cancel can be off by a larger one. A member with unlike atoms of an element gives the sort that its note names. Unless the quantity names an element, that atom can be of another element from one member to the next, as the one that binds comes first. Outside metals each face has its own zero, its vacuum level, so a change of binding energy between faces includes that of their potentials, and spectra wouldn't show it as it stands. Members can differ in their site and coverage, and their own records have the known errors."], "members": [{"member": "Ti(NMe2)4", "note": "1s of C in Ti(NMe2)4, bonded to 3 H and N; its own record has a doubt; its sort is unchecked against measurements", "r²SCAN": 291.79, "HSE06": 291.79, "PBEsol": 291.73}, {"member": "Zr(NMe2)4", "note": "1s of C in Zr(NMe2)4, bonded to 3 H and N; the mean of 6 at 291.53 and 2 at 291.52 in r²SCAN; its own record has a doubt; its sort is unchecked against measurements", "r²SCAN": 291.52, "HSE06": 291.55, "PBEsol": 291.46}, {"member": "Sn(NMe2)4", "note": "1s of C in Sn(NMe2)4, bonded to 3 H and N; the mean of 6 at 291.89 and 2 at 291.69 in r²SCAN; its sort is unchecked against measurements", "r²SCAN": 291.84, "HSE06": 291.87, "PBEsol": 291.76}], "agreement": {"margin": 0.1, "all methods": {"on_each_member's_sign": {"agree": 3, "disagree": 0}, "on_each_pair's_order": {"agree": 2, "disagree": 0, "too_close_to_tell": 1}}, "HSE06 against r²SCAN": {"on_each_member's_sign": {"agree": 3, "disagree": 0}, "on_each_pair's_order": {"agree": 2, "disagree": 0, "too_close_to_tell": 1}, "mean_difference": 0.02, "mean_absolute_difference_as_percent_of_the_mean_size": 0.0, "mean_absolute_difference_in_changes_between_members_as_percent_of_their_mean_size": 9.4}, "PBEsol against r²SCAN": {"on_each_member's_sign": {"agree": 3, "disagree": 0}, "on_each_pair's_order": {"agree": 2, "disagree": 0, "too_close_to_tell": 1}, "mean_difference": -0.0667, "mean_absolute_difference_as_percent_of_the_mean_size": 0.0, "mean_absolute_difference_in_changes_between_members_as_percent_of_their_mean_size": 6.2}}}, {"quantity": "shift from the substrate's own line, of a surface atom that the species has changed, in eV", "methods_and_checks": ["Plane-wave PAW DFT in VASP 6.6.1, as the difference of total energies with and without a core hole, corrected on a surface for the hole's periodic images. Each functional takes the same structure, which r²SCAN+rVV10 in our DFT code relaxed, mostly from a learned potential's proposal. Each element's binding energies are tied to one measured line, so the functionals' agreement on their size shows little, and it's their changes between members that test them. The runs have a frozen core, and on our test molecules r²SCAN's 2p shifts of Al, Si, P and S were on average 6 to 7% larger than all-electron PySCF's, by up to 0.6 eV, and some metals' were off by as large a share or more. A small shift whose initial- and final-state parts nearly cancel can be off by a larger one. A member with unlike atoms of an element gives the sort that its note names. Unless the quantity names an element, that atom can be of another element from one member to the next, as the one that binds comes first. Outside metals each face has its own zero, its vacuum level, so a change of binding energy between faces includes that of their potentials, and spectra wouldn't show it as it stands. Members can differ in their site and coverage, and their own records have the known errors."], "members": [{"member": "Ti(NMe2)4", "note": "2p3/2 of surface Si bonded to F and 3 Si, and to N of the species; its own record has a doubt; its sort is unchecked against measurements", "r²SCAN": 1.18, "HSE06": 1.22, "PBEsol": 1.05}, {"member": "Zr(NMe2)4", "note": "2p3/2 of surface Si bonded to F and 3 Si, and to N of the species; its own record has a doubt; its sort is unchecked against measurements", "r²SCAN": 1.15, "HSE06": 1.2, "PBEsol": 1.02}, {"member": "Sn(NMe2)4", "note": "2p3/2 of surface Si bonded to F and 3 Si, and to N of the species; its sort is unchecked against measurements", "r²SCAN": 1.35, "HSE06": 1.39, "PBEsol": 1.19}], "agreement": {"margin": 0.1, "all methods": {"on_each_member's_sign": {"agree": 3, "disagree": 0}, "on_each_pair's_order": {"agree": 2, "disagree": 0, "too_close_to_tell": 1}}, "HSE06 against r²SCAN": {"on_each_member's_sign": {"agree": 3, "disagree": 0}, "on_each_pair's_order": {"agree": 2, "disagree": 0, "too_close_to_tell": 1}, "mean_difference": 0.0433, "mean_absolute_difference_as_percent_of_the_mean_size": 3.5, "mean_absolute_difference_in_changes_between_members_as_percent_of_their_mean_size": 5.0}, "PBEsol against r²SCAN": {"on_each_member's_sign": {"agree": 3, "disagree": 0}, "on_each_pair's_order": {"agree": 2, "disagree": 0, "too_close_to_tell": 1}, "mean_difference": -0.14, "mean_absolute_difference_as_percent_of_the_mean_size": 11.4, "mean_absolute_difference_in_changes_between_members_as_percent_of_their_mean_size": 15.0}}}]}